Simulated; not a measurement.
{"formula": "CsK2Mn3(P2O7)2Cl", "space_group": "P2/c", "property": "effective masses", "method": {"name": "r²SCAN+U without spin–orbit coupling or phonons, as the bare bands' conductivity masses, averaged over each edge's carriers at 300 K", "program": "The DFT code and BoltzTraP2 26.3.1", "known_error": "Our tests don't cover masses that fail their checks, or that are from a gap under 0.1 eV."}, "notes": ["Values are capped at 50 mₑ. A heavier mass is only rough, and the interpolation's noise can make it far too light.", "These masses can depend strongly on the U, and with the same U two codes differed by a quarter in one of our tests. Real carriers in such a crystal may hop as small polarons, which are left out.", "The remaining notes are on the crystal's structure and ground state.", "In our tests on oxides of divalent Mn or Ni, the gap in r²SCAN with a U was mostly too narrow, by up to 1.8 eV.", "r²SCAN+U can choose the wrong magnetic order, or give one to a crystal that really has none."], "caution": "Some of these results are doubtful; see the notes after them.", "values": {"electron_mass_mₑ": null, "hole_mass_mₑ": null}, "structure": {"cell": {"a": 7.619, "b": 5.386, "c": 18.998, "beta": 100.96}, "sites": [["Cs", "2e", 0, 0.2037, 0.25], ["K", "4g", 0.4152, 0.223, 0.0849], ["Mn", "2f", 0.5, 0.7171, 0.25], ["Mn", "4g", 0.1085, 0.2127, 0.4603], ["P", "4g", 0.0947, 0.3104, 0.6267], ["P", "4g", 0.2905, 0.2822, 0.9014], ["O", "4g", 0.0907, 0.118, 0.5661], ["O", "4g", 0.0958, 0.2806, 0.8474], ["O", "4g", 0.0984, 0.426, 0.0979], ["O", "4g", 0.2291, 0.2568, 0.6932], ["O", "4g", 0.29, 0.4977, 0.4515], ["O", "4g", 0.3003, 0.0368, 0.9419], ["O", "4g", 0.427, 0.3017, 0.854], ["Cl", "2f", 0.5, 0.2193, 0.25]], "relaxed_in": "r²SCAN+U (U = 1.7 eV on Mn)", "starting_structure": "a measured one from the Crystallography Open Database"}, "ground_state": {"method": "r²SCAN+U", "program": "dft", "energy_above_hull_meV_per_atom": 0, "magnetic_order": "antiferromagnetic"}, "notes_on_the_results": {"notes": ["Carrier masses, by BoltzTraP2 on the DFT code's bands in r²SCAN+U without spin–orbit coupling, whose gap is 4.11 eV. They are averaged over the carriers in all of a band edge's valleys at 300 K, with one relaxation time. The figures in these notes are only a guide, and aren't given as values.", "Electrons: 0.52 mₑ at 3° from c, 0.55 along b and 0.68 at 3° from the normal to the bc plane, with a harmonic mean of 0.58. Their density-of-states mass, with all bands and valleys, is 0.56 mₑ. At the edge's own wavevector, the next band of its spin lies 0.61 eV higher. Among the states within 0.1 eV of the edge, that vertical distance falls to about 0.26 eV.", "Holes: 72 mₑ at 21° from [10−1], 310 at 26° from [101] and 440 along b, with a harmonic mean of 150. Their density-of-states mass, with all bands and valleys, is 15.3 mₑ. At the edge's own wavevector, the next band of its spin lies 0.01 eV lower. Among the states within 0.1 eV of the edge, that vertical distance falls to zero.", "The magnetic cell is twice as large as the crystal's primitive cell. That folds the bands, so the next band can be the same one, brought from another wavevector.", "The interpolation failed our checks on a uniform k-mesh of 40 points, so these masses are from one of 96, with any finer points near the band edges.", "These masses aren't settled, since they fail our usual checks: the holes' interpolated slopes are too far from the calculated ones."]}, "run_times": {"this_property": ["r²SCAN+U single point with band energies, 27 runs (100 atoms, 30 k-points, spin-polarised): from 70 s (bands at 1 k-point) to 14 min (bands at 108 k-points) on 16 vCPUs, summing to 3.7 h.", "BoltzTraP2, band interpolation and Boltzmann transport, 2 runs (100 atoms, 20 bands): 7 s (350 irreducible k-points) and 32 s (956 irreducible k-points) on 4 vCPUs.", "Together these used 59 vCPU-hours."]}}